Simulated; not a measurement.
{"formula": "Y2NiRh", "space_group": "P2_1/m", "property": "Bader charges", "method": {"name": "r²SCAN, with Bader's analysis of the density", "program": "our DFT code", "known_error": "In our tests on over 100 crystals, our DFT code's and VASP's mean charges of an element differed by 0.01 e in the median, and by about 0.3 e at most, in perchlorates, where our DFT code's match a calculation with all the electrons."}, "notes": ["A Bader charge is not an oxidation state: in a salt it's usually smaller, and in an alloy it also counts how the atoms share the space.", "Our own script averages the atoms' charges, and gives any maximum of the density on a bond between two like atoms of a non-metal or metalloid to those atoms.", "Electrons between the atoms, as in an electride, count as an atom's unless the density has a maximum there."], "values": {"mean_charges_e": {"Y": 1.56, "Ni": -1.28, "Rh": -1.85}, "mean_basin_volumes_Å3": {"Y": 16.3, "Ni": 22.3, "Rh": 27.8}}, "structure": {"cell": {"a": 5.651, "b": 4.042, "c": 7.698, "beta": 109.95}, "sites": [["Y", "2e", 0.216, 0.25, 0.428], ["Y", "2e", 0.2167, 0.25, 0.9303], ["Ni", "2e", 0.6494, 0.25, 0.7889], ["Rh", "2e", 0.6513, 0.25, 0.2864]], "relaxed_in": "r²SCAN", "starting_structure": "a calculated one from the Alexandria database"}, "ground_state": {"method": "r²SCAN", "program": "our DFT code", "energy_above_hull_meV_per_atom": 10, "magnetic_order": "none"}, "run_times": {"this_property": ["Our DFT code, r²SCAN single point with Bader charges (8 atoms, 560 k-points): 15 s on 16 vCPUs (AMD EPYC)."]}}